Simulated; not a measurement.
{"formula": "Mn2WGe", "space_group": "I4/mmm", "property": "magnetic ground state among collinear orders", "method": {"name": "r²SCAN", "program": "dft", "known_error": "On metals of V to Ni other than oxides and halides in our tests, it told rightly whether a magnet has a net moment or is an antiferromagnet in 82 of 96, made strong magnets' net moments 14% too large on average, and gave moments to 13 of 22 that have no magnetic order. Its competing phases and elements may have used any of our builds. Put on one zero, their energies agreed within 0.13 meV per atom in nine of ten, but about one magnetic run in fifty ended in another state."}, "notes": ["The moments are spins alone, and a site's is that within a sphere whose radius is about 0.4 of its atom's shortest bond.", "The values with spin–orbit coupling rest on a further run, with no atom moved and the spins started along c. All the others leave it out.", "Plain r²SCAN's moments in the antiferromagnetic metals that we tested were about right where the measured ones are large, but 1 to 2 μB too high where those are about 2 μB or less. Plain r²SCAN also gives moments, small or large, to many metals that have no magnetic order.", "r²SCAN's large moments on Mn made several metals' volumes over 5% too large in our tests."], "caution": "Some of these results are doubtful; see the notes after them.", "structure": {"cell": {"a": 3.736, "c": 8.122}, "sites": [["Mn", "4d", 0, 0.5, 0.25], ["W", "2a", 0, 0, 0], ["Ge", "2b", 0, 0, 0.5]], "relaxed_in": "r²SCAN", "starting_structure": "a calculated one from the Alexandria database"}, "values": {"magnetic_order": "antiferromagnetic", "kind_of_order_is_decided_in_this_method": true, "net_moment_μB_per_formula_unit": 0.0, "site_moments_μB": {"Mn": [3.33, -3.33]}, "with_spin_orbit": {"sizes_of_spin_moments_μB": {"Mn": 3.33}}, "without_it_on_the_same_k_points": {"sizes_of_spin_moments_μB": {"Mn": 3.34}}, "list_of_orders": [{"order": "the ground state's order (spins opposed in all of the Mn–Mn pairs at 2.64 Å and none at 4.06 Å)", "energy_meV_per_magnetic_atom": -99}, {"order": "parallel spins on Mn with W opposed", "energy_meV_per_magnetic_atom": 0}, {"order": "spins opposed in all of the Mn–Mn pairs at 2.64 Å and all at 4.06 Å", "energy_meV_per_magnetic_atom": 10.1}, {"order": "spins opposed in none of the Mn–Mn pairs at 2.64 Å and all at 4.06 Å", "energy_meV_per_magnetic_atom": 26}]}, "ground_state": {"method": "r²SCAN", "program": "dft", "energy_above_hull_meV_per_atom": 238}, "notes_on_the_results": {"notes": ["By their coarse meshes of k-points, the list's energies can be several meV off.", "The crystal's relaxation began in space group Fm-3m with 4 atoms in the primitive cell, and didn't keep that symmetry.", "Spins are opposed in all of the Mn–Mn pairs at 2.64 Å and in none at 3.74 Å. The spins form alternating (100) layers, 1.9 Å apart. In the usual cubic axes of the undistorted crystal, they are (110) layers.", "This is the lowest state found from 25 collinear starts. The list's distances and energies, per Mn, are from rougher runs with fewer k-points, on one structure close to the final one. With the two compared states relaxed and with the full k-points, this state lies 36 meV per Mn below the state whose large Mn spins are parallel. In the list, the lowest state with parallel spins has a net 4.9 μB per formula unit, and the compared run has 4.4. The list leaves out further states, from +38 up.", "Parallel spins gain 133 meV per Mn by a distortion that changes the crystal's symmetry, to which an opposed order led, and the comparison allows for that."]}}